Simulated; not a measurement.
{"formula": "NpIn7", "space_group": "Fm-3m", "property": "magnetic ground state among collinear orders", "method": {"name": "r²SCAN", "program": "dft", "known_error": "On compounds of Ce, Yb and the actinides in our tests, it told rightly whether a magnet has a net moment or is an antiferromagnet in 29 of 41, and gave moments to 30 of 43 that have no magnetic order."}, "notes": ["The moments are spins alone, and a site's is that within a sphere whose radius is about 0.4 of its atom's shortest bond.", "The values with spin–orbit coupling rest on a further run, with no atom moved and the spins started along c. All the others leave it out. A small change in an actinide's spin doesn't show that the coupling matters little.", "A partly filled 5f shell has several states in r²SCAN, and a calculation can end in one that is up to 0.1 eV per atom above the lowest, with another gap and another ranking of the magnetic orders. In our tests, r²SCAN's volumes for metals with moments on uranium, plutonium or americium ran from 6% too small to 15% too large.", "The moments on neptunium are the spins alone, without the orbital moment, which opposes the spin and is usually as large or larger. The real moments on neptunium, and their order, may be quite different, and in many such metals they vanish.", "DFT can miss strong correlation in the 5f bands of neptunium, so the real states at the Fermi level may be quite different.", "r²SCAN can give a metal moments that are too large, or that the real one lacks, and can choose the wrong order."], "caution": "Some of these results are doubtful; see the notes after them.", "structure": {"cell": {"a": 9.4}, "sites": [["Np", "4a", 0, 0, 0], ["In", "4b", 0.5, 0.5, 0.5], ["In", "24d", 0, 0.25, 0.25]], "relaxed_in": "r²SCAN", "starting_structure": "a calculated one from the Alexandria database"}, "values": {"magnetic_order": "antiferromagnetic", "kind_of_order_is_decided_in_this_method": false, "net_moment_μB_per_formula_unit": 0.0, "site_moments_μB": {"Np": [3.89, -3.89]}, "with_spin_orbit": {"sizes_of_spin_moments_μB": {"Np": 3.73}}, "without_it_on_the_same_k_points": {"sizes_of_spin_moments_μB": {"Np": 3.9}}, "list_of_orders_from_another_structure_or_filling": [{"order": "the ground state's order (spins opposed in half of the Np–Np pairs at 6.62 Å)", "energy_meV_per_magnetic_atom": -478}, {"order": "spins opposed in 2/3 of the Np–Np pairs at 6.62 Å", "energy_meV_per_magnetic_atom": -222}, {"order": "parallel spins", "energy_meV_per_magnetic_atom": 0}]}, "ground_state": {"method": "r²SCAN", "program": "dft", "energy_above_hull_meV_per_atom": null}, "notes_on_the_results": {"notes": ["By their coarse meshes of k-points, the list's energies can be several meV off.", "The runs in the list of orders had another structure, spin state or filling of the orbitals than the ground state, so their energies don't measure the coupling of its spins.", "Spins are opposed in half of the Np–Np pairs at 6.65 Å and in all at 9.40 Å. The spins form alternating (111) layers, 5.4 Å apart. With its spins parallel, the net moment is 4.43 μB per formula unit, which counts the spin outside the spheres too.", "This is the lowest state found from three collinear starts. The list's distances and energies, per Np, are from rougher runs with fewer k-points, on the structure to which parallel spins first relaxed. With the two compared states relaxed and with the full k-points, this state lies 322 meV per Np below parallel spins.", "Parallel spins gain 142 meV per Np in another structure, to which an opposed order led, and the comparison allows for that. Much of that gain may come from another filling of the f orbitals, and not from the atoms' moves.", "In its magnetic order, a distortion strains the crystal by up to 0.4%, which is averaged out in the structure that is given.", "Its orders lie further apart than couplings of spins could put them, mostly by their fillings of the 5f orbitals, so the order is in doubt."]}}